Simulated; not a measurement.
{"formula": "HfS3", "space_group": "P2_1/m", "property": "surface energy and band edges", "of": {"face": "(1 0 -1)", "termination": "S, with 2 S at 0.40 Å beneath it as cut"}, "method": {"name": "r²SCAN+rVV10 on a slab, with HSE06 for the band edges that are marked so", "program": "dft", "known_error": "In our tests on ten faces, ionisation energies were on average 0.4 eV off in HSE06 and 0.8 in r²SCAN, and up to 1.1 and 1.7 too low (MgO), and seven faces' affinities 0.3 and 0.4 eV off on average, and up to 0.9 and 1.2; the surface energy is untested."}, "notes": ["The band edges are the crystal's own, and leave out the face's states in the gap.", "Layers, chains or molecules can stay where the learned potential left them, with forces under the limit, so the outer atoms' moves are unsure.", "The cut breaks 5.7 Hf–S (2.71 Å) bonds per nm², for the two new faces together.", "The slab is bare and stoichiometric. A learned potential (PET-OMat) chose its cut and starting positions, from which r²SCAN+rVV10 relaxed it, with its middle held. A reconstruction may have been missed.", "The values leave out spin–orbit coupling.", "The remaining notes are on the crystal's structure and ground state.", "The gap in r²SCAN+rVV10 is typically 20 to 30% too narrow, by our tests."], "structure": {"cell": {"a": 5.104, "b": 3.596, "c": 8.987, "beta": 97.43}, "sites": [["Hf", "2e", 0.2149, 0.25, 0.3453], ["S", "2e", 0.0302, 0.25, 0.8277], ["S", "2e", 0.6233, 0.25, 0.8301], ["S", "2e", 0.7377, 0.25, 0.4466]], "relaxed_in": "r²SCAN+rVV10", "starting_structure": "a calculated one from the Materials Project", "slab": {"atoms": 40, "thickness_A": 23.3, "surface_cell": {"a": 3.6, "b": 9.74, "gamma": 90.0}}}, "values": {"surface_energy_J_per_m2": 0.41, "ionisation_energy_eV": 5.97, "electron_affinity_eV": 4.55, "ionisation_energy_hse06_eV": 6.29, "electron_affinity_hse06_eV": 4.32, "gap_at_face_eV": 1.3, "filled_surface_states_above_valence_top_eV": 0.12, "tensile_surface_stress_averaged_over_directions_N_per_m": 0.3, "outer_atoms_move_out_from_slab_middle_A": {"S": 0.04}}, "ground_state": {"method": "r²SCAN+rVV10", "program": "dft", "energy_above_hull_meV_per_atom": 0, "magnetic_order": "none"}, "notes_on_the_results": {"notes": ["Another cut of this face gives 0.47 J/m²."]}, "run_times": {"this_property": ["The learned potential PET-OMat, first guess at the structure, which DFT may not use (8 atoms): 11 s on 4 vCPUs (AMD EPYC).", "The learned potential PET-OMat, screening and relaxations of candidate slabs, 3 runs (at most 128 atoms): from 41 s (1 face) to 1.9 min (13 faces) on 16 vCPUs (Intel Xeon), summing to 3.8 min.", "r²SCAN+rVV10 relaxation in a fixed cell, 8 runs (cell with vacuum): from 19 s (24 atoms, 20 k-points, 2 steps) to 3.2 min (40 atoms, 10 k-points, 5 steps) on 16 vCPUs, summing to 10 min.", "r²SCAN+rVV10 single point, 9 runs: from 9 s (8 atoms, 72 k-points) to 2.8 min (24 atoms, 12 k-points, cell with vacuum) on 4 vCPUs, summing to 9.2 min.", "r²SCAN+rVV10 single point, 6 runs (cell with vacuum): from 13 s (24 atoms, 24 k-points) to 50 s (40 atoms, 18 k-points) on 16 vCPUs, summing to 3.0 min.", "r²SCAN+rVV10 single point with band energies, 4 runs (cell with vacuum): from 21 s (24 atoms, 24 k-points, bands at 37 k-points) to 2.2 min (40 atoms, 18 k-points, bands at 23 k-points) on 16 vCPUs, summing to 5.4 min.", "r²SCAN+rVV10 single point with band energies, 2 runs (8 atoms, bands at 1 k-point): 13 s (96 k-points) and 34 s (50 k-points) on 4 vCPUs (Intel Xeon).", "HSE06 single point with band energies (8 atoms, 96 k-points, bands at 4 k-points): 1.8 min on 16 vCPUs (AMD EPYC).", "HSE06 single point, 4 runs (cell with vacuum): from 41 s (16 atoms, 12 k-points) to 9.9 min (24 atoms, 8 k-points) on 16 vCPUs, summing to 20 min.", "Together these used 12 vCPU-hours.", "These runs were for 4 cuts of its faces together."]}}